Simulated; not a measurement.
{"formula": "La2BiN", "space_group": "P4/nmm", "property": "band gap", "method": {"name": "HSE06, without phonons or spin–orbit coupling, but for the values that name the coupling", "program": "dft", "known_error": "In our tests HSE06 closed several narrow gaps, of up to 0.3 eV, and an optical one of 0.75 eV. A zero can also be false where the real crystal has a lower symmetry."}, "notes": ["The calculation keeps the crystal's symmetry, so it could miss a gap that needs orbitals or charges to order, or atoms to pair."], "caution": "The crystal's structure or ground state is in some doubt; see the notes after the results.", "values": {"band_gap_eV": 0.0, "band_gap_with_spin_orbit_eV": 0.0}, "structure": {"origin_choice": 2, "cell": {"a": 4.811, "c": 9.499}, "sites": [["La", "2a", 0.75, 0.25, 0], ["La", "2c", 0.25, 0.25, 0.3269], ["Bi", "2c", 0.25, 0.25, 0.6995], ["N", "2c", 0.25, 0.25, 0.0884]], "relaxed_in": "r²SCAN+rVV10", "starting_structure": "a calculated one from the Materials Project"}, "ground_state": {"method": "r²SCAN+rVV10", "program": "dft", "energy_above_hull_meV_per_atom": 0, "band_gap_eV": 0.0, "band_gap_with_spin_orbit_eV": 0.0, "magnetic_order": "none"}, "notes_on_the_results": {"notes": ["The bands touch, cross or nearly do, so any gap is under 0.05 eV.", "The band edges aren't followed once the gap has closed, so how far the bands overlap or have crossed is unknown.", "When HSE06 is made self-consistent with spin–orbit coupling, any gap is still under 0.05 eV.", "The remaining notes are on the crystal's structure and ground state.", "The ground state's bands, in r²SCAN+rVV10, touch or overlap only slightly, and that functional can close a real gap.", "Spin–orbit coupling takes the ground state's density of states at the Fermi level from 0.06 to 0.10 per eV per atom."]}, "run_times": {"this_property": ["HSE06 single point with band energies (8 atoms, 64 k-points, bands at 4 k-points): 52 s on 16 vCPUs (AMD EPYC).", "HSE06+SOC single point with band energies (8 atoms, 64 k-points, bands at 2 k-points): 5.4 min on 16 vCPUs (AMD EPYC).", "Together these used 1.7 vCPU-hours."]}}